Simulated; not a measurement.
{"title": "HF breaking the Si–Ge back bond of (*Ge)₂(*SiF)SiF, on Si(100)-(2×1), with one F on each dimer atom", "sort": "cleavage of a back bond", "process": "chemical etching, by neutral molecules or atoms in a vacuum, with no ions, light or solvent", "equation": "(*Ge)₂(*SiF)SiF + HF(g) → (*Ge)(*SiF)SiF₂ + *GeH", "notation": "A star marks an atom that is bound to the rest of the solid, a dot a dangling bond, and (g) one molecule or atom in the gas.", "surface": "Si(100)-(2×1), with one F on each dimer atom. Ge took the place of two of the Si atoms that bind the reacting atom to the solid.", "molecules": ["HF, hydrogen fluoride"], "series": [{"series": "A molecule breaks one of a surface atom's bonds (the proton's relay: none; the surface: Si(100)-(2×1), with one F on each dimer atom; the site: 1; the bond: to *Ge (a back bond); the atom's end groups: F; the atom's bonds to the solid: 3; the atom's replaced neighbours: 2 Ge)", "what_changes": "the etchant", "here": "HF"}, {"series": "A molecule breaks one of a surface atom's bonds (the etchant: HF; the proton's relay: none; the surface: Si(100)-(2×1), with one F on each dimer atom; the site: 1; the atom's end groups: F; the atom's bonds to the solid: 3; the atom's replaced neighbours: 2 Ge; the kind of bond: one to the solid)", "what_changes": "the bond", "here": "to *Ge (a back bond)"}, {"series": "A molecule breaks one of a surface atom's bonds (the etchant: HF; the proton's relay: none; the surface: Si(100)-(2×1), with one F on each dimer atom; the site: 1; the atom's end groups: F; the atom's bonds to the solid: 3; the kind of bond: one to the solid)", "what_changes": "the atom's replaced neighbours, and where an atom has unlike bonds the one that breaks", "here": "2 Ge, bond to *Ge (a back bond)"}, {"series": "A molecule breaks one of a surface atom's bonds (the etchant: HF; the proton's relay: none; the surface: Si(100)-(2×1), with one F on each dimer atom; the site: 1; the atom's end groups at first: F; the atom's replaced neighbours: 2 Ge; the kind of bond: one to the solid; the earlier steps' gas: F₂)", "what_changes": "the number of earlier steps on that atom, and where an atom has unlike bonds the one that breaks", "here": "0, (*Ge)₂(*SiF)SiF, bond to *Ge (a back bond)"}, {"series": "A molecule breaks one of a surface atom's bonds (the etchant: HX; the proton's relay: none; the surface: Si(100)-(2×1), with one X on each dimer atom; the site: 1; the bond: to *Ge (a back bond); the atom's end groups: X; the atom's bonds to the solid: 3; the atom's replaced neighbours: 2 Ge)", "what_changes": "the halogen X", "here": "F"}], "method": {"slab": "The slab was cut from the bulk crystal, with 7 atomic layers and an H-capped back. The lowest 2 layers and their H are held. For this record DFT relaxed all but the 32 held atoms of the slab's 80 (Ge₂Si₅₄H₁₆F₈), in a periodic cell of 10.87 by 10.87 Å at 90° (1.18 nm²) that is 25 Å high. The cell's sides and the held atoms' places were set beforehand, with our DFT code, another plane-wave PAW code.", "dft": "Plane-wave PAW DFT in VASP 6.6.1, with a cutoff of 500 eV, a 2×2 mesh of k-points shifted from Γ by 0.5 and 0.5 of a step, Gaussian smearing of 0.01 eV and a dipole correction. Each gas is one molecule in a box, at the same cutoff. The PAW datasets are VASP's F_GW_new, Ge_d, H_GW and Si, whose projectors are applied in real space on slabs. Structures were converged on r²SCAN+rVV10's own forces, to 0.03 eV/Å unless a doubt says otherwise, by our optimiser, in which a learned potential only chooses the next point. Each energy is then a single point from a fresh start, with its total moment held at a whole number. Where a closed shell on a slab had orbitals that polarise easily, or a narrow gap, a start with opposed moments was tried too, and a triplet if that won, if the gap was narrow or, in r²SCAN+rVV10, if one atom had filled and empty levels close together. A molecule with a small gap was tried at other total moments. Other methods began from r²SCAN+rVV10's moments, and on a slab kept an open shell's total. The lowest state is given, and that search can miss a lower one. The values in HSE06-D3(BJ), rev-vdW-DF2 and RPBE are such single points on r²SCAN+rVV10's structures, and not those methods' own minima or saddles. RPBE has no dispersion term, so can put a state that dispersion binds, as it does a large adsorbed molecule, far too high. Short launches in RPBE start each run, seed its spins, and print the charges of r²SCAN+rVV10's orbitals, which they then hold still. Their energies and forces, of which VASP can warn, aren't used. HSE06's exact exchange is on VASP's coarser grid (PRECFOCK = Fast), which by an estimate puts about 1% of such cases off by 0.02 to 0.05 eV, or over 10% of a small value.", "search": "Paths were searched with the potential PET-MAD (PET-MAD-S 1.6, learned from r²SCAN without spin), with D3(BJ) added. From 2 choices of reacting atoms it relaxed 97 poses with the bonds half made, tried to climb from 3 of them to saddles, and drove the bonds from 10 other starts, and found 13 paths, repeats included. 2 of the lowest paths were then tried in DFT. The record gives one that runs downhill from the gas if there is one, and otherwise the lowest, preferring those without side reactions. Each saddle has a negative curvature in DFT, and was followed down on both sides. A lower path, or another reaction altogether, may exist. Any barrier between the gas and the path's start wasn't searched for in DFT. Beside those counts, a second search from 23 new starts, with another learned potential, offered DFT one further path. The lowest product was also sought by a second search, from new starts.", "clusters": "A value “on a cluster” is the slab's in HSE06-D3(BJ), plus the named method's less HSE06-D3(BJ)'s on H16F2Ge2Si7, which is cut from each structure around the reacting atoms, with H on its 15 cut bonds. A gas is its own cluster. Those runs are PySCF's, all-electron and scalar-relativistic (X2C), with density fitting and no counterpoise correction. The functionals are in x2c-TZVPPall with added diffuse functions, and the VV10 and rVV10 terms are evaluated on densities that were converged without them. Whatever the cluster leaves out, such as most of a molecule's binding by dispersion, stays the hybrid's. As a test of the cut, the change from r²SCAN+rVV10 to HSE06-D3(BJ) in the barrier differs by 0.00 eV between cluster and slab, or 0% of that value. In six steps of deposition, ωB97M-V's values on a cluster lay a mean 0.07 eV (6%) from its values on the whole slab in our DFT code, mostly binding more, and 0.19 eV (25%) for one adsorption.", "zero_point_terms": "They are harmonic, from the vibrations of 10 atoms at and around the reacting bonds, with all the others held. DFT's are from central differences of 0.03 Å, which soften the turning of an X–H, so that a free H₂'s or HF's reads up to about 200i cm⁻¹. "}, "known_errors": ["Where 17 saddles from the same search were set against experiments, mostly for small molecules on silicon and metals, r²SCAN+rVV10's energy from the gas was off by 0.38 eV on average (70% of their mean size), and too low in 16. Against seven measured activation energies of eliminations from silanes, halodisilanes and germanes in the gas, r²SCAN+rVV10 with zero-point terms was off by 0.18 eV on average (8%), and missed our mark on the changes between like reactions (0.28 eV off, or about 100% of their mean size). On those molecules ωB97M-V (7%) and CCSD(T) (5%) met our marks. The highest step of one atom's removal didn't predict the measured activation energies of eight whole etches of Si and SiO₂, and missed our mark. Three of those, all by halogens or their atoms, had a stage for which no path to a stable product was found, and the other five were off by 0.8 eV on average (about 80%). These checks, and any counts of repeated searches, are from calculations in our DFT code, another code. The quickest 26 of 28 steps that were searched afresh in both codes had the same sort of outcome, though in one a search found only a part of the path. Their r²SCAN+rVV10 barriers and other energies differed by a mean 0.018 eV (under 2%), and by at most 0.05 eV but for two reaction energies (0.13 and 0.28 eV), whose searches probably found different products. The other 2 weren't compared.", "In a random 44 steps with a whole barrier, a harder search from another seed moved that by a mean 0.04 eV (3%), and lowered no highest saddle by over 0.05 eV, but in two it found only a barrier 0.3 or 0.5 eV (5 or 48%) higher. Of eight with a partial or stray path, it lowered one by 1.05 eV (75% of those barriers' mean). Of 11 with no barrier, it gave a saddle in one. ", "Energies are electronic ones, extrapolated to no smearing, with no zero-point, thermal or entropy terms and no spin–orbit coupling. They hold for this slab and coverage, and the slab's size wasn't varied for this case."], "reacting_bonds": {"mechanism_searched": "The reacting Si atom gains F, and the Ge atom from which it parts gains H.", "site_and_mechanism": "directly", "bonds_to_form": ["Si49–F81", "Ge48–H82"], "bonds_to_break": ["F81–H82", "Si49–Ge48"]}, "outcome": "One saddle was found on the path.", "values": [{"quantity": "barrier", "definition": "The energy of the saddle less that of the path's start.", "eV": {"r²SCAN+rVV10": 1.43, "HSE06-D3(BJ)": 1.57, "rev-vdW-DF2": 1.37, "RPBE": 1.44, "ωB97M-V on a cluster": 1.6}, "agreement": "The slab's 3 methods with dispersion span 0.20 eV, or 14% of r²SCAN+rVV10's value.", "zero_point_term_to_add_eV": {"r²SCAN+rVV10": -0.08}}, {"quantity": "saddle's energy from the gas", "definition": "The energy of the saddle less that of the reactants apart. It's negative where the saddle lies below the gas's level.", "eV": {"r²SCAN+rVV10": 1.02, "HSE06-D3(BJ)": 1.26, "rev-vdW-DF2": 1.03, "RPBE": 1.44, "ωB97M-V on a cluster": 1.26}, "agreement": "The slab's 3 methods with dispersion agree on the sign, and span 0.24 eV, or 24% of r²SCAN+rVV10's value. RPBE, without dispersion, has the same sign as r²SCAN+rVV10.", "zero_point_term_to_add_eV": {"r²SCAN+rVV10": -0.03}}, {"quantity": "reverse barrier", "definition": "The energy of the saddle less that of the path's end.", "eV": {"r²SCAN+rVV10": 1.72, "HSE06-D3(BJ)": 1.71, "rev-vdW-DF2": 1.58, "RPBE": 1.6, "ωB97M-V on a cluster": 1.87}, "agreement": "The slab's 3 methods with dispersion span 0.14 eV, or 8% of r²SCAN+rVV10's value.", "zero_point_term_to_add_eV": {"r²SCAN+rVV10": -0.04}}, {"quantity": "adsorption energy", "definition": "The energy of the path's start less that of the reactants apart. It's negative where the gas binds, before it reacts. Only places near the reacting sites were searched.", "eV": {"r²SCAN+rVV10": -0.41, "HSE06-D3(BJ)": -0.31, "rev-vdW-DF2": -0.33, "RPBE": 0.0, "ωB97M-V on a cluster": -0.34}, "agreement": "The slab's 3 methods with dispersion agree on the sign, and span 0.10 eV, or 24% of r²SCAN+rVV10's value.", "zero_point_term_to_add_eV": {"r²SCAN+rVV10": 0.05}}, {"quantity": "reaction energy", "definition": "The energy of the path's end less that of the reactants apart. It's negative where the step releases energy. The product is the minimum in which this path ends, and may not be the lowest.", "eV": {"r²SCAN+rVV10": -0.7, "HSE06-D3(BJ)": -0.45, "rev-vdW-DF2": -0.55, "RPBE": -0.15, "ωB97M-V on a cluster": -0.61}, "agreement": "The slab's 3 methods with dispersion agree on the sign, and span 0.25 eV, or 36% of r²SCAN+rVV10's value. RPBE, without dispersion, has the same sign as r²SCAN+rVV10.", "zero_point_term_to_add_eV": {"r²SCAN+rVV10": 0.02}}], "rate_constants": {"about": "log₁₀ of rates in s⁻¹ over one saddle at one site, by harmonic transition-state theory. Each takes its method's energies, and r²SCAN+rVV10's quantum vibrations of the atoms that the zero-point terms cover, with those under 50 cm⁻¹ raised to that. The spread is that of the methods with dispersion. It isn't the whole error, since tunnelling, other paths, anharmonic motion and the other atoms' entropy are left out. None is given where a barrier is too low for the theory, or from a molecule that the method binds by under 3kT. They haven't been checked against measurements, and aren't rates of growth or etching.", "tables": [{"of": "From the gas over the saddle. It's for a free site and an ideal gas at 1 Torr, and holds while adsorbed molecules mostly desorb again. None is given where they would mostly fill the site.", "rates": [{"celsius": 25, "log10_per_second": {"r²SCAN+rVV10": -13.8, "HSE06-D3(BJ)": -17.8, "rev-vdW-DF2": -13.9, "RPBE": -20.9, "ωB97M-V on a cluster": -17.9}, "spread_in_decades": 4.1}, {"celsius": 250, "log10_per_second": {"r²SCAN+rVV10": -6.7, "HSE06-D3(BJ)": -9.0, "rev-vdW-DF2": -6.8, "RPBE": -10.7, "ωB97M-V on a cluster": -9.0}, "spread_in_decades": 2.3}, {"celsius": 600, "log10_per_second": {"r²SCAN+rVV10": -2.8, "HSE06-D3(BJ)": -4.2, "rev-vdW-DF2": -2.8, "RPBE": -5.2, "ωB97M-V on a cluster": -4.2}, "spread_in_decades": 1.4}]}, {"of": "From the path's start over the saddle. The molecule can desorb instead, so this doesn't rank gases by how readily they react.", "rates": [{"celsius": 25, "log10_per_second": {"r²SCAN+rVV10": -10.8, "HSE06-D3(BJ)": -13.1, "rev-vdW-DF2": -9.7, "RPBE": null, "ωB97M-V on a cluster": -13.6}, "spread_in_decades": 3.9}, {"celsius": 250, "log10_per_second": {"r²SCAN+rVV10": -1.1, "HSE06-D3(BJ)": -2.4, "rev-vdW-DF2": -0.4, "RPBE": null, "ωB97M-V on a cluster": -2.7}, "spread_in_decades": 2.3}, {"celsius": 600, "log10_per_second": {"r²SCAN+rVV10": 4.1, "HSE06-D3(BJ)": 3.3, "rev-vdW-DF2": 4.5, "RPBE": null, "ωB97M-V on a cluster": 3.1}, "spread_in_decades": 1.4}]}, {"of": "Backwards from the path's end over the saddle.", "rates": [{"celsius": 25, "log10_per_second": {"r²SCAN+rVV10": -15.7, "HSE06-D3(BJ)": -15.5, "rev-vdW-DF2": -13.3, "RPBE": -13.6, "ωB97M-V on a cluster": -18.3}, "spread_in_decades": 5.0}, {"celsius": 250, "log10_per_second": {"r²SCAN+rVV10": -3.4, "HSE06-D3(BJ)": -3.2, "rev-vdW-DF2": -2.0, "RPBE": -2.2, "ωB97M-V on a cluster": -4.8}, "spread_in_decades": 2.8}, {"celsius": 600, "log10_per_second": {"r²SCAN+rVV10": 3.2, "HSE06-D3(BJ)": 3.3, "rev-vdW-DF2": 4.1, "RPBE": 4.0, "ωB97M-V on a cluster": 2.4}, "spread_in_decades": 1.7}]}]}, "notes": ["A separate search over sites and conformers found no product of this equation alone that lies more than 0.05 eV below this path's."], "states": {"about": "All of these are r²SCAN+rVV10's, unless a key names another method. An atom's number is its place in the cell, and a bonded neighbour is any atom within about 1.3 times the sum of the covalent radii, which at a saddle can be a mere contact. Energies count from the surface before the step, with any arriving gas far away. An imaginary wavenumber is from DFT's curvature along a direction that the optimiser's model gave, so its size is roughly a lower limit. Stiff vibrations are the harmonic ones above 1300 cm⁻¹, of the atoms around the reacting bonds alone. A slab's gap and edges are those of the whole thin slab at its k-points, surface states and underside included, so they aren't the material's own. Those points omit Γ, so they can overstate even the slab's gap, and serve only to compare states. Where a molecule has no bound empty level, its LUMO is a state of its box. The dipole is the whole cell's, and is positive where its positive end is on top. Bader's charges are left out where their basins were doubtful, and on a slab with covalent bonds between like atoms, where their signs can mislead. Hirshfeld's are on another scale, and are usually several times smaller. ", "in_order": [{"state": "the surface before the step", "is": "a minimum", "lengths_Å": {"Si49–Ge48": 2.38}, "bonded_neighbours_Å": {"Ge48": "Si49 2.38, Si56 2.38, Si33 2.40, Si36 2.41", "Si49": "F73 1.60, Ge48 2.38, Ge41 2.38, Si52 2.42"}, "hirshfeld_charges_e": {"Ge48": -0.03, "Si49": 0.2}, "gap_eV": {"r²SCAN+rVV10": 1.43, "HSE06-D3(BJ)": 1.88}, "band_edges_from_the_vacuum_eV": {"r²SCAN+rVV10": {"highest_filled": -6.71, "lowest_empty": -5.28}, "HSE06-D3(BJ)": {"highest_filled": -7.07, "lowest_empty": -5.19}}, "dipole_e_Å": -1.01}, {"state": "the arriving gas", "is": "a molecule of HF", "lengths_Å": {"F81–H82": 0.92}, "stiff_vibrations_per_cm": [4055], "bonded_neighbours_Å": {"F81": "H82 0.92", "H82": "F81 0.92"}, "hirshfeld_charges_e": {"F81": -0.22, "H82": 0.22}, "homo_lumo_gap_eV": {"r²SCAN+rVV10": 9.72, "HSE06-D3(BJ)": 10.73}}, {"state": "the path's start", "is": "a minimum", "energy_eV": -0.41, "lengths_Å": {"Si49–F81": 3.53, "Ge48–H82": 3.3, "F81–H82": 0.93, "Si49–Ge48": 2.38}, "stiff_vibrations_per_cm": [3848], "bonded_neighbours_Å": {"Ge48": "Si56 2.38, Si49 2.38, Si33 2.39, Si36 2.40", "Si49": "F73 1.60, Ge48 2.38, Ge41 2.38, Si52 2.41", "F81": "H82 0.93", "H82": "F81 0.93"}, "hirshfeld_charges_e": {"Ge48": -0.03, "Si49": 0.2, "F81": -0.17, "H82": 0.18}, "gap_eV": {"r²SCAN+rVV10": 1.44, "HSE06-D3(BJ)": 1.88}, "dipole_e_Å": -0.86}, {"state": "the saddle", "is": "a saddle", "energy_eV": 1.02, "lengths_Å": {"Si49–F81": 1.88, "Ge48–H82": 1.99, "F81–H82": 1.05, "Si49–Ge48": 2.82}, "angles_deg": {"H82–F81–Si49": 88, "Ge48–Si49–F81": 74, "F81–H82–Ge48": 150, "Si49–Ge48–H82": 48}, "imaginary_wavenumber_per_cm": 358, "stiff_vibrations_per_cm": [2016], "bonded_neighbours_Å": {"Ge48": "Si56 2.39, Si36 2.39, Si33 2.41, Si49 2.82", "Si49": "F73 1.62, F81 1.88, Ge41 2.39, Ge48 2.82, Si52 2.40", "F81": "H82 1.05, Si49 1.88", "H82": "F81 1.05"}, "hirshfeld_charges_e": {"Ge48": -0.07, "Si49": 0.26, "F81": -0.05, "H82": 0.11}, "gap_eV": {"r²SCAN+rVV10": 1.3, "HSE06-D3(BJ)": 1.72}, "dipole_e_Å": -0.93}, {"state": "the path's end", "is": "a minimum", "energy_eV": -0.7, "lengths_Å": {"Si49–F81": 1.59, "Ge48–H82": 1.54, "F81–H82": 2.28, "Si49–Ge48": 3.56}, "stiff_vibrations_per_cm": [2058], "bonded_neighbours_Å": {"Ge48": "H82 1.54, Si33 2.37, Si56 2.38, Si36 2.38", "Si49": "F81 1.59, F73 1.61, Si52 2.39, Ge41 2.44", "F81": "Si49 1.59", "H82": "Ge48 1.54"}, "hirshfeld_charges_e": {"Ge48": 0.03, "Si49": 0.34, "F81": -0.17, "H82": -0.08}, "gap_eV": {"r²SCAN+rVV10": 1.53, "HSE06-D3(BJ)": 1.98}, "dipole_e_Å": -1.04}]}, "structures": {"about": "Positions in Å of the reacting groups and the atoms that hold them, with the vacuum along +z. The minima and saddles are r²SCAN+rVV10's. The slab is periodic in its plane, so two bonded atoms may be printed a cell apart.", "the path's start": "Si33 -0.02 5.46 12.45; Si36 2.73 2.71 12.24; Ge41 4.12 6.75 13.77; Ge48 1.41 4.03 13.74; Si49 3.25 4.90 14.98; Si52 4.95 3.19 14.93; Si56 0.49 2.18 14.92; F73 2.88 5.25 16.50; F81 -0.08 5.30 16.09; H82 -0.13 4.53 16.62", "the saddle": "Si33 -0.01 5.43 12.45; Si36 2.75 2.74 12.29; Ge41 4.15 6.78 13.78; Ge48 1.46 4.07 13.80; Si49 3.66 5.01 15.30; Si52 5.03 3.07 14.95; Si56 0.49 2.18 14.90; F73 4.53 5.52 16.57; F81 2.19 5.08 16.46; H82 1.60 4.73 15.67", "the path's end": "Si33 -0.07 5.46 12.37; Si36 2.74 2.72 12.23; Ge41 4.18 6.74 13.90; Ge48 1.29 3.98 13.62; Si49 3.99 5.07 15.67; Si52 5.11 3.07 14.99; Si56 0.48 2.19 14.96; F73 5.11 5.58 16.70; F81 2.69 4.97 16.59; H82 2.23 4.95 14.36"}, "run_times": ["search for the step's paths with the learned potential PET-MAD and D3(BJ) (82 atoms): 1,240 s on 16 vCPUs (AMD EPYC).", "starts for a second search with the learned potential PET-MAD and D3(BJ) (82 atoms): 302 s on 8 vCPUs (AMD EPYC).", "searches for saddles and their ends with a learned potential, and not DFT (82 atoms): 42 s on one shared H100.", "single points on a second search's paths with the learned potential PET-MAD and D3(BJ) (82 atoms): 31 s on 4 vCPUs (AMD EPYC).", "search for the lowest product with the learned potential PET-MAD and D3(BJ) (82 atoms): 251 s on 16 vCPUs (AMD EPYC).", "first guesses at the step's saddles with the learned potential PET-MAD and D3(BJ) (82 atoms): 421 s on 16 vCPUs (AMD EPYC).", "relaxations with a learned potential, and not DFT (82 atoms): 26 s on one shared H100.", "checks of the proposed structures with the learned potential PET-MAD and D3(BJ) (82 atoms): 28 s on 8 vCPUs (AMD EPYC).", "single points of a molecule or a capped cluster in HSE06-D3(BJ), ωB97M-V, r²SCAN+rVV10, in a triple-zeta basis, in PySCF, 4 runs (25 to 27 atoms): 272 to 353 s each on 16 vCPUs (AMD EPYC).", "single points of a molecule or a capped cluster in HSE06-D3(BJ), ωB97M-V, r²SCAN+rVV10, in a triple-zeta basis, in PySCF (2 atoms): 10 s on 8 vCPUs (AMD EPYC)."]}